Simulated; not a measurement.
{"formula": "Ca3Ni8Zn", "space_group": "R3m", "property": "magnetocrystalline anisotropy and orbital moments", "method": {"name": "r²SCAN with spin–orbit coupling, in the projected form, by second variation, summed by tetrahedra, without the spins' canting", "program": "dft", "known_error": "On 20 ferromagnetic metals in our tests, given their measured structures and orders, it had the measured easy direction for 16 and the anisotropy constant within a factor of two for 10, but another order can reverse its sign. r²SCAN has no unique form for spins that can tilt. On 60 random magnets with small cells, in the DFT code but with smearing, older PAW data and coarser k-meshes, the spin–orbit part in its multicollinear form, which we trust less, differed from the projected form's by a median of 21%, and had the other sign for 6."}, "notes": ["The anisotropy is for 0 K, and includes the dipolar energy. We haven't tested the orbital moments against measurements.", "An element's sites are numbered as they come in the structure."], "caution": "The crystal's structure or ground state is in some doubt; see the notes after the results.", "values": {"anisotropy_constant_MJ_per_m3": 0.14, "anisotropy_energy_meV_per_magnetic_atom": 0.018, "easy_axis": "c", "direction_is_clear_of_the_k_point_error": true, "spin_magnetisation_T": 0.13, "orbital_moments_μB": {"spins along c": {"Ni1": 0.03, "Ni2": 0.019, "Ni3": 0.029, "Ni4": 0.022}, "spins along a": {"Ni1": 0.03, "Ni2": 0.017, "Ni3": 0.026, "Ni4": 0.025}}}, "structure": {"cell": {"a": 4.932, "c": 24.246}, "sites": [["Ca", "3a", 0, 0, 0], ["Ca", "3a", 0, 0, 0.1278], ["Ca", "3a", 0, 0, 0.5082], ["Ni", "3a", 0, 0, 0.3149], ["Ni", "3a", 0, 0, 0.8157], ["Ni", "9b", 0.1656, 0.8344, 0.9017], ["Ni", "9b", 0.1699, 0.8301, 0.396], ["Zn", "3a", 0, 0, 0.6302]], "relaxed_in": "r²SCAN", "starting_structure": "a calculated one from the Alexandria database"}, "ground_state": {"method": "r²SCAN", "program": "dft", "energy_above_hull_meV_per_atom": 45, "magnetic_order": "ferromagnetic", "kind_of_order_is_decided_in_this_method": false}, "notes_on_the_results": {"notes": ["Spin–orbit coupling is added to the collinear state by second variation. In r²SCAN the spin moments within atomic spheres are Ca1 −0.03, Ca2 −0.03, Ca3 −0.03, Ni1 0.35, Ni2 0.23, Ni3 0.32, Ni4 0.30 μB.", "The easy axis is c. Spins at right angles to it, along a, cost 0.0180 meV per magnetic atom more, so K = 0.135 MJ/m³, to within about 0.021 from the k-points and how they are summed.", "In meV per magnetic atom, the energy along a less that along c is made of +0.0183 from spin–orbit coupling in second variation with smearing, −0.0003 from removing the smearing and −0.0001 from the dipolar fields between the atoms (without a sample's shape). Half the change in each element's spin–orbit energy is Ca −0.0001, Ni +0.0181, Zn −0.0002. That splits what two elements cause together equally between them, and would add up to the first part if second order were exact.", "Orbital moments are means over a site's atoms, projected on orthogonalised (Löwdin) atomic orbitals, in second variation, and positive where parallel to the atom's spin.", "The anisotropy field 2|K|/M would be 2.58 T and the hardness 3.13, but no field, magnetic hardness or energy product is given as a value where μ₀M is under 0.2 T.", "The dipolar part is summed over the spin density of the run without spin–orbit coupling. It leaves out each atom's field on itself, taking an atom to be all the points that lie nearest to it.", "In its projected form, r²SCAN sees the spin density only along the direction that is being tested, so a tilt of the spins away from that direction has no exchange field. Symmetry lets the spins cant when they lie along some of these directions. The projected form leaves out the energy of that canting, which can exceed the whole anisotropy, and reverse its sign.", "The finest k-mesh has 6,912 points. The directions' energies are summed on it by tetrahedra, which have no smearing but converge more slowly with the k-mesh. The density, the spin and orbital moments and the elements' shares have a Gaussian smearing of 0.1 eV. The PAW data and the cutoff, of 528 eV, are the defaults of the DFT code.", "The remaining notes are on the crystal's structure and ground state.", "The magnetic order is undecided, since the lowest states are too close to rank with confidence. DFT often gives a metal weak moments that the real one lacks, so this one's may not be real."]}, "run_times": {"this_property": ["r²SCAN single point (12 atoms, 256 k-points, spin-polarised): 41 s on 4 vCPUs (Intel Xeon).", "NumPy and SciPy, dipolar sum over the spin density: 6 s on 4 vCPUs (Intel Xeon).", "r²SCAN single point with force-theorem magnetic anisotropy, continued from the converged state, 2 runs (12 atoms, 256 k-points, spin-polarised): 8.0 min (2,048-point k-mesh for the non-self-consistent bands) and 21 min (6,912-point k-mesh for the non-self-consistent bands) on 4 vCPUs (Intel Xeon).", "Together these used 2.0 vCPU-hours."]}}